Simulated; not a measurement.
{"formula": "GeSi", "space_group": "F-43m", "property": "point defect", "of": {"defect": "interstitial Zn"}, "method": {"name": "HSE06 supercell at one k-point, with the atoms relaxed from where r²SCAN left them after a search in PBEsol, and corrected for its size, with r²SCAN's changes of energy in a larger supercell of 128 atoms", "program": "VASP 6.6.1, with our DFT code for the band gap and the permittivities, and pydefect 0.10.1 for the correction", "known_error": "This sort of defect wasn't checked systematically, but donors' levels deeper than 0.1 eV were 0.3 eV from measured ones on average, and anion vacancies' 0.5 eV; those tests had no larger supercell and no relaxation in the hybrid. This method failed a later check on impurities of many sorts, though it would have passed without the cases in Ge. It missed 11 of 52 measured levels, and we allowed at most a fifth. With each missed one put at a band edge, it was off by 17% of the gap on average, and a guess of mid-gap by 24%. That leaves out 54 more, which it hadn't settled or hadn't been run for. Of the 33 in hosts other than Ge it missed 2, and was off by 9%, against that guess's 24%."}, "notes": ["Charges from +2 to 0 were calculated, in a supercell of 54 atoms whose images lie 11.8 Å apart. There, at one mean-value k-point, away from Γ, VASP relaxed nine defect structures with PBEsol, and then, with r²SCAN, the best at each charge that the defect held. A relaxation stops, often at its first step in the second functional, once it is predicted to gain under 4 meV more in the first or 8 meV in the second, and that gain is counted. One that runs out of steps may have up to 50 meV left. The size correction (after Kumagai and Oba) uses a static permittivity of 13.0.", "Each charge's spin was chosen at a k-point that splits degenerate levels, and in PBEsol unless another came close there, so a higher one may be the true one. Only its likeliest places were calculated, so a lower one may have been missed. Only the nearest neighbours are listed, so longer bonds may be left out."], "caution": "Some of these results are doubtful; see the notes after them.", "structure": {"cell": {"a": 5.545}, "sites": [["Ge", "4a", 0, 0, 0], ["Si", "4c", 0.25, 0.25, 0.25]], "relaxed_in": "r²SCAN", "starting_structure": "a calculated one from the Materials Project"}, "values": {"host_band_gap_eV": 1.1, "further_charges_may_be_stable": true}, "ground_state": {"method": "r²SCAN", "program": "our DFT code", "energy_above_hull_meV_per_atom": 13, "magnetic_order": "none"}, "notes_on_the_results": {"notes": ["VASP then relaxed the perfect cell and three of the defect's structures in HSE06, on the same lattice. The perfect cell's atoms hardly moved. The valence-band top is the perfect cell's highest level, moved by r²SCAN's step from its k-point to the true top, and the gap of 1.1 eV is HSE06's by our DFT code.", "A carrier that is widely spread in r²SCAN isn't shown to be localised in the hybrid. In so small a cell its exchange with itself and the size correction then make its level too deep, so that isn't settled.", "With r²SCAN, VASP also relaxed the states that are stable or nearly so in a larger supercell, of 128 atoms whose images lie 15.7 Å apart, and corrected them likewise. That changed their energies by +0.05 eV at +2, −0.01 eV at +1 and −0.03 eV at 0. HSE06 wasn't run in that cell, and its energies at those charges are given the same changes.", "As the Fermi level rises through the gap, the defect's charge goes from +1 to 0. (+1/0) isn't settled, and came out 0.65 eV above the valence-band top and 0.45 eV below the conduction-band bottom. No negative state was found to be stable in the gap.", "Counting from the valence-band top, the study from r²SCAN's energies, in the same gap, has (+1/0) at 0.27 eV.", "At a charge of +1, with one unpaired electron and 37% of the atoms' spin on one Zn, it has 4 Si at 2.47 to 2.49 Å and 6 Ge at 2.82 Å. At a charge of 0, it has 4 Si at 2.45 to 2.48 Å and 6 Ge at 2.79 to 2.84 Å.", "At a charge of +2 it can rearrange, but the best such structure that was found misses being stable by 0.06 eV where it comes nearest: it has 3 Si at 2.44 Å and 3 Ge at 2.49 Å.", "The defect's own relaxation in HSE06 gained 0.01 eV at +2, 0.00 eV at +1 and 0.00 eV at 0.", "The following capture's numbers are only for information, and aren't settled, since its level isn't. At a charge of 0 the defect can capture a hole from the valence-band top, which frees 0.65 eV. The atoms then move, by 0.9 amu^½ Å in mass-weighted distance, and give 0.06 eV to phonons, so the emission peaks at 0.59 eV. They relax too little within the cell for the phonons' energy to be told from noise, but by a classical estimate the band is 0.13 eV wide at half its height at 300 K. As it came, that energy is 38 meV, for a Huang–Rhys factor of 1.5, which is only for information. The two states' parabolas cross 1.5 eV up, which is the classical barrier to capture without light. Any error in HSE06's gap passes into these energies.", "No run was made at a negative charge, since the search stops where PBEsol shows no level of the defect's own for more electrons, so such a state isn't ruled out. Not every starting structure settled in the search for a distortion that traps an electron at a charge of +2, so a lower state at a charge of +1 may have been missed.", "Another form of this crystal is 5 meV per atom lower, so this one may be unstable to a distortion that this supercell can't hold.", "The functionals r²SCAN, HSE06 and DD-RSH-CAM agree that this defect can turn positive (a donor level), and that it is stable at a charge of +1 and 0. A level counts here however deep it is, and needn't dope the crystal. Further charges may be stable in each. No level has a value in two of them. These results aren't independent: each hybrid starts from r²SCAN's structures and spins and tries no other charge, and r²SCAN takes HSE06's band edges.", "Across a series of dopants between the atoms in this crystal, r²SCAN and HSE06 agree on the trend of the levels that both give as values. Among 7 dopants, 25 pairs of those levels have the same charges and lie at least 5% of the gap apart in some functional, and both put 25 of these pairs in the same order. That leaves out any level that one of them doesn't settle, on which they may agree less. On whether a dopant can turn positive, negative, both or neither anywhere in the gap, they agree for 14 of the 14 whose stable charges both give. DD-RSH-CAM has too few of those levels to be compared.", "The remaining notes are on the crystal's structure and ground state.", "At its size, the gap in r²SCAN is typically 20 to 40% too narrow, by our tests, and can be under half the real one."]}, "run_times": {"this_property": ["Our DFT code, r²SCAN single point (2 atoms, 6×6×6 k-mesh): 2 s on 4 vCPUs (AMD EPYC 9R05).", "Our DFT code, HSE06 single point with band energies (2 atoms, 7×7×7 k-mesh, bands at 3 k-points): 6 s on 16 vCPUs (AMD EPYC).", "Our DFT code, r²SCAN single point with band energies (2 atoms, 432 k-points, bands at 4 k-points): 3 s on 4 vCPUs (Intel Xeon 6975P-C).", "Our DFT code, r²SCAN DFPT Γ-point phonons, permittivity and Born charges with their ground state (2 atoms, 7×7×7 k-mesh, 10×10×10 k-mesh for the density and further k-points of its own for the field's response): 12 s on 4 vCPUs (Intel Xeon 6975P-C).", "pydefect, finite-size charge corrections, 20 runs: 2 to 4 s each on 4 vCPUs (AMD EPYC), summing to 43 s.", "Its runs, timed or not, include those on the perfect crystal, and the semilocal search for the defect's structures."]}}